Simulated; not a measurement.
{"property": "hyperfine couplings of a paramagnetic defect, as ESR and ENDOR would see them", "host": "monoclinic ZrO₂", "formula": "ZrO2", "defect": "C on a site of O next to Sr on a site of Zr", "symbol": "C_O–Sr_Zr", "charge": -1, "spin_S": "1/2", "lies_on": "site 2 of O's 2 kinds (3 Zr at a mean 2.09 Å in the crystal)", "method": "Every coupling is calculated by DFT, and not measured, in the plane-wave PAW program VASP 6.6.1 (a patched build), with the tensors as in Szász, Hornos, Marsman and Gali (Phys. Rev. B 88, 075202). Each is under its method's name: the screened hybrid HSE06; DD-PBE0, an unscreened hybrid with a share of 1/ε∞ = 0.206 of exact exchange (with ε∞ from r²SCAN in our DFT code); the meta-GGA r²SCAN; or the GGA PBEsol. With less exact exchange a trapped carrier tends to spread further. The cell has 144 sites, on r²SCAN's lattice from our DFT code, with the Γ point alone, a cutoff of 400 eV and the PAW files C, O, Sr_sv_GW and Zr_sv_GW. The starting structure and the spin came from an earlier search over sites, shapes and spins, in r²SCAN and HSE06 in our DFT code. HSE06 relaxed it at that spin, aiming at forces under 0.05 eV/Å. Each method was then made self-consistent at that one structure and spin, from HSE06's orbitals. The contact term includes VASP's perturbative term for the core's polarisation at C and O, which VASP finds with a GGA's potential in every method. It leaves out the frozen core's polarisation at Sr and Zr. The calculation is scalar-relativistic, with no spin–orbit coupling, and so has no g shift and no orbital term. It has no vibrations either. Nuclear spins, moments and abundances are from EasySpin's table, after Stone (IAEA INDC(NDS)-0658 and 0650).", "lab_check": "For nuclei other than transition-metal guests' own, the method passed its check against 73 measured couplings of 45 centres: HSE06's median error in a coupling's size was 7%, with 65 within 30%. DD-PBE0's was 7%, r²SCAN's 10% and PBEsol's 19%. HSE06's median error in 16 measured quadrupole couplings' sizes was 8%, and 58 of 71 centres had the point group of their source's model. Signs weren't checked, and many of the measured values were read from abstracts or from others' tables. Another 8 measured centres have no finished calculation.", "known_error": "In tests in HSE06 on a few centres, the largest coupling of the atom with the most spin changed by up to 7% in a cell twice as large (5 centres, in SiC, AlN, Si₃N₄ and HfO₂), by up to 3% with a higher cutoff and finer grids (9 centres), and by under 1% when relaxed further (10). In the first two of those tests, weaker couplings changed by up to 11% and 6%. All of those were at the Γ point. For five more centres in smaller cells of InGaZnO₄, In₂O₃ and ZnO, three of them at a mean-value point, the higher cutoff and finer grids changed none by over 4%. In narrower gaps the spin reaches further, and the errors are larger: for Se⁺ in Si, in PBEsol, 512 sites on a mesh changed the nearest Si's coupling by about 20%, and a weaker one by over a factor of two. Each PAW file was tested on a few small radicals or free ions, against all-electron X2C in PySCF in the same functional, with the coupling's operator by our own code. Each isotope below has VASP's error in a for the worst test with s-like spin, and for the worst with pure p or d spin, whose a comes from polarisation alone, where there was such a test. Those errors are percentages of the all-electron HSE06 value, and a positive one lies on the side away from zero. With p or d spin, much of r²SCAN's and PBEsol's difference from HSE06 in a is this error in the core's treatment, so b and the atoms' spins compare the functionals more fairly. The field gradients weren't tested in that way. Quadrupole couplings of B, Zn, Ga, Ge and In may be somewhat off. Searching 61 defects again, with three times the random moves, found a lower state at 7 of their 183 stable charges (4%).", "definitions": "Couplings are for H = S·A·I, with the state's whole spin S, and include the sign of the isotope's magnetic moment. The isotropic part a is the contact term. The axial part b is half of the dipolar principal value of largest size, so an axial tensor has a + 2b along its axis and a − b across it. At g = 2, 28.0 MHz splits a line by 1 mT. Vzz is the electric field gradient's principal value of largest size, and η is |Vxx − Vyy|/|Vzz|. In the methods other than HSE06, b and Vzz are from the principal values whose axes lie nearest to HSE06's. An atom's spin is the net spin, in electrons, of all the space that is nearer to it than to any other atom, so a vacancy's is shared among its neighbours. The parts by angular momentum are those within its PAW sphere, which misses much of a diffuse orbital and can take in some of a neighbour's. Places are in Å from the defect's middle. They and the axes are in the Cartesian frame of the primitive cell below. A small v is a vacancy.", "notes": ["A small a of Zr is rough, and wasn't used in finding the point group. The couplings were calculated with VASP's fine grid doubled. "], "structure_in_HSE06": {"in_words": "One C lies 0.86 Å from a 3-fold site of O, with 1 O at 1.44 Å and 2 Zr at 2.16 to 2.27 Å. One Sr lies on a 7-fold site of Zr, with 6 O at 2.29 to 2.50 Å and 1 C at 2.90 Å. Those two atoms are 2.90 Å apart.", "atoms_as_element_x_y_z_spin": ["C -0.36 0.36 -1.36 0.70", "Sr 0.36 -0.36 1.36 0.00", "O -0.20 0.87 -2.69 0.07", "Zr 1.01 2.02 -1.18 0.03", "Zr -2.24 -0.82 -0.88 0.01", "O -1.60 -1.46 0.95 0.00", "O -0.86 1.42 2.17 0.00", "O 1.16 -1.92 2.94 0.00", "O 1.63 -2.00 0.11 0.01", "O 2.11 0.97 0.31 0.01", "O 1.59 0.85 3.16 0.00", "O -2.90 0.76 -2.20 0.01", "O -0.87 3.03 -1.52 0.03", "O -0.96 -2.34 -1.52 0.03", "O 2.40 0.77 -2.30 0.02"]}, "spin_on_all_atoms_by_element": {"HSE06": {"C": 0.7, "O": 0.22, "Sr": 0.0, "Zr": 0.08}, "DD-PBE0": {"C": 0.69, "O": 0.22, "Sr": 0.0, "Zr": 0.09}, "r²SCAN": {"C": 0.69, "O": 0.22, "Sr": 0.0, "Zr": 0.08}, "PBEsol": {"C": 0.63, "O": 0.25, "Sr": 0.0, "Zr": 0.12}}, "isotopes": {"¹³C": {"I": "1/2", "γ/2π_MHz/T": 10.708, "natural_abundance_percent": 1.07, "tests_on_radicals": {"with s-like spin": {"all_electron_a_in_HSE06_MHz": 288, "VASP's_error_percent": {"HSE06": 1, "r²SCAN": 9, "PBEsol": 5}}, "with pure p spin": {"all_electron_a_in_HSE06_MHz": 83.2, "VASP's_error_percent": {"HSE06": 5, "r²SCAN": 40, "PBEsol": 19}}, "VASP's_error_in_b_in_HSE06_percent": 3}}, "⁸⁷Sr": {"I": "9/2", "γ/2π_MHz/T": -1.851, "Q_barn": 0.305, "natural_abundance_percent": 7.0, "tests_on_radicals": {"with s-like spin": {"all_electron_a_in_HSE06_MHz": -405, "VASP's_error_percent": {"HSE06": -2, "r²SCAN": 24, "PBEsol": -1}}, "VASP's_error_in_b_in_HSE06_percent": 8}}, "¹⁷O": {"I": "5/2", "γ/2π_MHz/T": -5.774, "Q_barn": -0.0256, "natural_abundance_percent": 0.038, "tests_on_radicals": {"with s-like spin": {"all_electron_a_in_HSE06_MHz": -275, "VASP's_error_percent": {"HSE06": 3, "r²SCAN": 15, "PBEsol": 6}}, "with pure p spin": {"all_electron_a_in_HSE06_MHz": -58.8, "VASP's_error_percent": {"HSE06": 5, "r²SCAN": 69, "PBEsol": 19}}, "VASP's_error_in_b_in_HSE06_percent": 2}}, "⁹¹Zr": {"I": "5/2", "γ/2π_MHz/T": -3.975, "Q_barn": -0.176, "natural_abundance_percent": 11.22, "tests_on_radicals": {"with pure d spin": {"all_electron_a_in_HSE06_MHz": 241, "VASP's_error_percent": {"HSE06": 16, "r²SCAN": 58}}, "with s-like spin": {"all_electron_a_in_HSE06_MHz": -255, "VASP's_error_percent": {"HSE06": -12, "r²SCAN": -9, "PBEsol": -10}}, "VASP's_error_in_b_in_HSE06_percent": 0}}}, "about_the_shells": "No symmetry was imposed on the runs. The approximate point group has those of the crystal's operations that keep the nearby atoms within 0.07 Å (0.2 Å in a flexible network, if its bonds match), and the main spins and their couplings within 15%, in HSE06 or on a mesh if one was run. Spins and tensors are averaged over it, since the supercell and its k-point often have less symmetry than the defect. Where they split like nuclei by more than that, the group found is too low. A shell is the nuclei of one element that lie about as far from the defect's middle and whose principal values match within about 5% of the largest, by symmetry or by chance. Its values are their mean, and its place, neighbours and axis are those of one of them. Only the defect's own atoms, those with the most spin and the most strongly coupled are given, and none that lies nearly as close to the defect's image in the next cell. The values are for one frozen structure, whose spin can be gathered on fewer atoms than ESR finds. A real centre that hops or tunnels between like distortions shows their average, and one on another of the host's sites may differ.", "approximate_point_group": "C1", "shells": [{"nucleus": "¹³C", "count": 1, "role": "the defect's own and the one with the most spin in HSE06", "place_Å": "-0.36 0.36 -1.36", "neighbours": "1 O at 1.44 Å and 2 Zr at 2.16 to 2.27 Å", "spin_on_each_atom": {"HSE06": 0.701, "DD-PBE0": 0.692, "r²SCAN": 0.692, "PBEsol": 0.629}, "spin_in_its_sphere_in_HSE06": {"s": 0.022, "p": 0.334}, "isotropic_a_MHz": {"HSE06": 71.9, "DD-PBE0": 68.7, "r²SCAN": 138, "PBEsol": 52.7}, "core's_part_of_a_in_HSE06_MHz": -70.6, "axial_b_MHz": {"HSE06": 61.6, "DD-PBE0": 61.1, "r²SCAN": 63.3, "PBEsol": 54.8}, "principal_values_in_HSE06_MHz": [195, 14.1, 6.44], "axis_of_b_in_HSE06": "-0.62 0.77 0.17"}, {"nucleus": "⁸⁷Sr", "count": 1, "role": "the defect's own", "place_Å": "0.36 -0.36 1.36", "from_the_nearest_atom_with_the_most_spin_Å": 2.9, "neighbours": "6 O at 2.29 to 2.50 Å", "spin_on_each_atom": {"HSE06": 0.003, "DD-PBE0": 0.003, "r²SCAN": 0.001, "PBEsol": 0.004}, "spin_in_its_sphere_in_HSE06": {"s": -0.001, "d": 0.001}, "isotropic_a_MHz": {"HSE06": 1.65, "DD-PBE0": 1.61, "r²SCAN": 2.53, "PBEsol": 1.24}, "axial_b_MHz": {"HSE06": -0.24, "DD-PBE0": -0.24, "r²SCAN": -0.3, "PBEsol": -0.24}, "principal_values_in_HSE06_MHz": [2.12, 1.68, 1.16], "quadrupole_coupling_eQVzz/h_MHz": {"HSE06": 67.6, "DD-PBE0": 67.5, "r²SCAN": 68.5, "PBEsol": 64.7}, "η_in_HSE06": 0.34}, {"nucleus": "¹⁷O", "count": 1, "place_Å": "-0.20 0.87 -2.69", "from_the_nearest_atom_with_the_most_spin_Å": 1.44, "neighbours": "1 C at 1.44 Å and 3 Zr at 2.22 to 2.25 Å", "spin_on_each_atom": {"HSE06": 0.074, "DD-PBE0": 0.075, "r²SCAN": 0.076, "PBEsol": 0.079}, "spin_in_its_sphere_in_HSE06": {"s": 0.001, "p": 0.046}, "isotropic_a_MHz": {"HSE06": -9.64, "DD-PBE0": -8.96, "r²SCAN": -20.6, "PBEsol": -4.26}, "core's_part_of_a_in_HSE06_MHz": 8.74, "axial_b_MHz": {"HSE06": -12.1, "DD-PBE0": -12.1, "r²SCAN": -11.5, "PBEsol": -12.3}, "principal_values_in_HSE06_MHz": [-33.8, 3.39, 1.51], "axis_of_b_in_HSE06": "-0.59 0.80 0.14", "quadrupole_coupling_eQVzz/h_MHz": {"HSE06": -6.83, "DD-PBE0": -6.8, "r²SCAN": -6.91, "PBEsol": -6.38}, "η_in_HSE06": 0.4}, {"nucleus": "¹⁷O", "count": 1, "place_Å": "-0.96 -2.34 -1.52", "from_the_nearest_atom_with_the_most_spin_Å": 2.76, "neighbours": "3 Zr at 2.07 to 2.10 Å", "spin_on_each_atom": {"HSE06": 0.03, "DD-PBE0": 0.03, "r²SCAN": 0.031, "PBEsol": 0.035}, "spin_in_its_sphere_in_HSE06": {"s": 0.002, "p": 0.021}, "isotropic_a_MHz": {"HSE06": -14.4, "DD-PBE0": -14.1, "r²SCAN": -15.9, "PBEsol": -12.6}, "core's_part_of_a_in_HSE06_MHz": 3.47, "axial_b_MHz": {"HSE06": -4.5, "DD-PBE0": -4.56, "r²SCAN": -4.81, "PBEsol": -4.91}, "principal_values_in_HSE06_MHz": [-23.4, -9.91, -9.81], "axis_of_b_in_HSE06": "0.46 0.89 -0.05", "quadrupole_coupling_eQVzz/h_MHz": {"HSE06": -0.92, "DD-PBE0": -0.88, "r²SCAN": -0.76, "PBEsol": -0.72}, "η_in_HSE06": 0.92}, {"nucleus": "⁹¹Zr", "count": 1, "place_Å": "-1.74 2.34 -3.36", "from_the_nearest_atom_with_the_most_spin_Å": 3.13, "neighbours": "7 O at 2.05 to 2.27 Å", "spin_on_each_atom": {"HSE06": 0.012, "DD-PBE0": 0.012, "r²SCAN": 0.013, "PBEsol": 0.015}, "spin_in_its_sphere_in_HSE06": {"s": 0.003, "p": 0.001, "d": 0.008}, "isotropic_a_MHz": {"HSE06": -15.1, "DD-PBE0": -15.3, "r²SCAN": -14.3, "PBEsol": -18.1}, "axial_b_MHz": {"HSE06": -2.04, "DD-PBE0": -2.08, "r²SCAN": -1.95, "PBEsol": -2.38}, "principal_values_in_HSE06_MHz": [-19.2, -13.4, -12.8], "axis_of_b_in_HSE06": "0.69 -0.67 0.27", "quadrupole_coupling_eQVzz/h_MHz": {"HSE06": -24.5, "DD-PBE0": -24.5, "r²SCAN": -24.4, "PBEsol": -24.1}, "η_in_HSE06": 0.92}, {"nucleus": "¹⁷O", "count": 1, "place_Å": "-0.87 3.03 -1.52", "from_the_nearest_atom_with_the_most_spin_Å": 2.73, "neighbours": "3 Zr at 2.04 to 2.16 Å", "spin_on_each_atom": {"HSE06": 0.032, "DD-PBE0": 0.032, "r²SCAN": 0.033, "PBEsol": 0.036}, "spin_in_its_sphere_in_HSE06": {"s": 0.001, "p": 0.018}, "isotropic_a_MHz": {"HSE06": -8.8, "DD-PBE0": -8.54, "r²SCAN": -11.1, "PBEsol": -6.89}, "core's_part_of_a_in_HSE06_MHz": 3.0, "axial_b_MHz": {"HSE06": -3.95, "DD-PBE0": -3.99, "r²SCAN": -4.23, "PBEsol": -4.23}, "principal_values_in_HSE06_MHz": [-16.7, -5.05, -4.65], "axis_of_b_in_HSE06": "0.35 0.83 -0.42", "quadrupole_coupling_eQVzz/h_MHz": {"HSE06": 0.55, "DD-PBE0": 0.5, "r²SCAN": 0.38, "PBEsol": 0.34}, "η_in_HSE06": 0.93}, {"nucleus": "⁹¹Zr", "count": 1, "place_Å": "-2.24 -0.82 -0.88", "from_the_nearest_atom_with_the_most_spin_Å": 2.27, "neighbours": "6 O at 2.04 to 2.32 Å and 1 C at 2.27 Å", "spin_on_each_atom": {"HSE06": 0.014, "DD-PBE0": 0.015, "r²SCAN": 0.012, "PBEsol": 0.022}, "spin_in_its_sphere_in_HSE06": {"s": -0.001, "d": 0.006, "f": 0.001}, "isotropic_a_MHz": {"HSE06": 13.4, "DD-PBE0": 13.1, "r²SCAN": 15.9, "PBEsol": 10.4}, "axial_b_MHz": {"HSE06": -1.23, "DD-PBE0": -1.25, "r²SCAN": -1.15, "PBEsol": -1.39}, "principal_values_in_HSE06_MHz": [15.0, 14.3, 11.0], "axis_of_b_in_HSE06": "0.18 0.93 0.31", "quadrupole_coupling_eQVzz/h_MHz": {"HSE06": 30.1, "DD-PBE0": 30.0, "r²SCAN": 30.3, "PBEsol": 29.2}, "η_in_HSE06": 0.9}, {"nucleus": "¹⁷O", "count": 1, "place_Å": "-2.90 0.76 -2.20", "from_the_nearest_atom_with_the_most_spin_Å": 2.71, "neighbours": "4 Zr at 2.13 to 2.27 Å", "spin_on_each_atom": {"HSE06": 0.013, "DD-PBE0": 0.013, "r²SCAN": 0.013, "PBEsol": 0.014}, "spin_in_its_sphere_in_HSE06": {"s": 0.001, "p": 0.008}, "isotropic_a_MHz": {"HSE06": -5.72, "DD-PBE0": -5.56, "r²SCAN": -6.53, "PBEsol": -4.56}, "core's_part_of_a_in_HSE06_MHz": 1.24, "axial_b_MHz": {"HSE06": -1.85, "DD-PBE0": -1.87, "r²SCAN": -2.03, "PBEsol": -1.93}, "principal_values_in_HSE06_MHz": [-9.43, -3.96, -3.78], "axis_of_b_in_HSE06": "0.86 0.22 0.45", "quadrupole_coupling_eQVzz/h_MHz": {"HSE06": -0.87, "DD-PBE0": -0.86, "r²SCAN": -0.84, "PBEsol": -0.81}, "η_in_HSE06": 0.45}], "agreement_between_methods": {"about": "Each is against HSE06. The overlap is 1 − Σ|s − s′|/Σ(|s| + |s′|) over all atoms, and is 1 where their spins are the same. The counts and the mean are over the shells above that have a principal value of 5 MHz or more in HSE06, and the mean is of the changes' sizes, in the principal value whose axis lies nearest to that of HSE06's largest. DD-PBE0 has nearly HSE06's share of exact exchange in this host, so their agreement is little test.", "DD-PBE0": {"overlap_of_the_atoms'_spins": 0.99, "shells_with_the_same_sign_of_a": "7 of 7", "same_strongest_shell": true, "mean_change_in_the_largest_principal_value_percent": 2}, "r²SCAN": {"overlap_of_the_atoms'_spins": 0.99, "shells_with_the_same_sign_of_a": "7 of 7", "same_strongest_shell": true, "mean_change_in_the_largest_principal_value_percent": 18}, "PBEsol": {"overlap_of_the_atoms'_spins": 0.93, "shells_with_the_same_sign_of_a": "7 of 7", "same_strongest_shell": true, "mean_change_in_the_largest_principal_value_percent": 13}}, "host_crystal": {"space_group": "P2_1/c", "primitive_cell_Å": ["5.1534 0.0000 -0.0098", "0.0000 5.2249 0.0000", "-0.8617 0.0000 5.2606"], "supercell_matrix": [[-1, -2, -1], [1, -2, 1], [-2, 1, 1]], "nearest_image_Å": 12.5}, "run_times": ["a rough start in PBEsol or PBEsol+U, an HSE06 relaxation, and the couplings in HSE06 and then in the three other methods, in VASP (144 atoms): 13,404 s on 16 vCPUs (AMD EPYC)."]}